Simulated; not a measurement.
{"material": "amorphous Ti₀.₈La₀.₂O₁.₉ on monolayer MoS₂", "family": "amorphous insulators on monolayer channels", "design": {"channel": "MoS2", "host": "Ti", "guest": "La", "share": 0.2, "nitrogen": 0}, "what": "band alignment of amorphous Ti₀.₈La₀.₂O₁.₉ and monolayer MoS₂, as the mean of 14 stacks", "method": "A stack is periodic, with one perfect trigonal prismatic sheet of 12 formula units between the two faces of a film of the insulator. The film was melted and quenched alone by the learned potential PET-MAD, with every mass set to 25 u, and four hydrogens on each face, which extra anions balance (two H₂O in an oxide). Restraints kept it within 21 Å, the anions apart, and each hydrogen on an anion near its face. That potential, with D3's dispersion, laid the sheet on the film and set the stack's height. Then r²SCAN+rVV10 relaxed its atoms for up to about eight steps at Γ, and r²SCAN at one other k-point lined up the sheet and the film's middle by the potentials at their atoms. The insulator's edges are medians over 6 cells of the glass alone, which PET-MAD quenched and r²SCAN relaxed. They are from PBE0 with 1/ε∞ of exact exchange, in one snapshot of PET-MAD's zero-point and 300 K vibrations. The sheet is cut from the 2H crystal, as r²SCAN+rVV10 relaxes that. Its edges are the free sheet's in HSE06, each moved as spin–orbit coupling moves r²SCAN's. The code is our DFT code, but for the crystal, the spin–orbit shifts and the glass's ε∞, which are VASP's. VASP is version 6.6.1, in our patched build r9 for the channel, and our patched build r10 for the permittivity. Stacks and cells of the glass are tested by their structures, with limits of our own, and those that fail are left out of the means. A stack fails if its film flew apart in the melt, if its film is polarised, if it holds a molecule of N₂, or if it partly crystallised. A cell of the glass fails for either of the last two reasons, and also counts as partly crystallised if neighbouring cations' bond-order vectors q₆ overlap by over 0.5 on average. One with a bond between two anions is also run in r²SCAN on 2×2×2 k-points, and fails unless it has a gap of at least 0.5 eV there. Any that fail several tests are counted under only one. The method's own check against measurements was made without these tests. A film counts as polarised if its ions' formal charges, such as −2 for O, add up to a dipole of over 15 e Å, or if its potential varies by over 1 eV with depth. That potential is r²SCAN's at the atoms, less the bulk glass's, averaged over each of six layers 3 Å deep, and without the part that the two surfaces share in the median of this design's films. In 3 of the 6 cells of the glass that count, the conduction edge passes over a different number of empty levels in the snapshot than at rest, so its shift with the vibrations is partly a change of level. PET-MAD gives forces in two ways, as the gradient of its energy and by a quicker direct prediction, which needn't agree with it. The glass alone was quenched with the gradient. The stacks, and the glasses in the method's own check against measurements, were quenched with the direct forces. The optical permittivity is from r²SCAN in VASP.", "check_against_measurements": {"summary": "This method failed its check, against 20 barriers for holes by photoemission on MoS₂ and WS₂ of one or more layers. A change of insulator was 1.31 eV off (root mean square), where 0.5 was allowed and predicting no change gives 1.28. The values were 1.0 eV off, and the worst, one each of TiO₂ and ZnO, 2.5 eV. Three changes of channel on silica were 0.95 eV off, against 0.57. Six conduction edges by internal photoemission were from 0.4 eV too low to 1.4 eV too high. These figures are from before hydrogen was tethered to the anions in the melt. The channel's gap, which the barrier for electrons subtracts, is unchecked, as are the density, the permittivity and the bonds.", "properties": {}}, "caveats": ["A stack has a gap if r²SCAN gives it over 0.3 eV at its one k-point. The others are averaged in, and the mean is unsound if they are the majority.", "By our own rule, a cell is partly crystallised if its cations' strongest Bragg peak is over half a perfect crystal's. Glassy ones have 0.15 to 0.4 of it, and some lie between.", "The hybrid's gaps of these glasses can miss those of real films by about 2 eV either way. Silica's is 9.9 eV against a measured 8.9 (Afanas'ev and Stesmans, 2000).", "The quick quench leaves defects in some films, such as molecules of water, or silicon with under four anions."], "caution": "Some of these results are doubtful; see the notes after them.", "against_photoemission": "This very pair wasn't compared. In the check's TiO₂ on monolayer MoS₂, the barrier for holes is within 0.1 eV of one group's measured value. In the check's TiO₂ on multilayer MoS₂, the barrier for holes is 2.49 eV above one group's measured value. Those two groups' measurements conflict by about 2.5 eV, once the calculated change with thickness is allowed for. This design may miss by another amount.", "percent_of_stacks_with_a_gap": 100.0, "channel_gap_ev": 2.088, "values": {"electron_barrier_ev": 0.95, "hole_barrier_ev": 1.656, "insulator_gap_ev": 4.694, "density_g_cm3": 4.025, "optical_permittivity": 4.558}, "standard_errors_of_sampling": {"electron_barrier_ev": 0.108, "hole_barrier_ev": 0.095, "insulator_gap_ev": 0.115, "density_g_cm3": 0.058, "optical_permittivity": 0.076}, "standard_deviation_between_stacks_ev": 0.285, "with_the_glass_edges_from": {"r2scan": {"electron_barrier_ev": 0.378, "hole_barrier_ev": 0.932}, "hse06": {"electron_barrier_ev": 0.914, "hole_barrier_ev": 1.59}, "dielectric_dependent_pbe0_at_rest": {"electron_barrier_ev": 1.147, "hole_barrier_ev": 1.8}}, "tests_of_the_structures": {"stacks": {"calculated": 15, "passed": 14, "polarised": 1}, "cells_of_the_glass": {"calculated": 6, "passed": 6}}, "estimate_for_four_sheets": {"how": "No such stack was calculated. Four free sheets' edges are placed by the potentials at their outermost sheet's atoms, in the monolayer's line-up. They are from a 6×6 k-mesh, which can widen the gap by about 0.1 eV.", "electron_barrier_ev": 0.958, "hole_barrier_ev": 2.196, "channel_gap_ev": 1.541}, "definitions": "The barrier for holes is the channel's valence edge less the insulator's, and that for electrons is the insulator's conduction edge less the channel's. By our own rule, the glass's valence edge passes over one filled level for every 20 anions, which in oxides usually puts it 0.2 to 0.7 eV under the highest, and with nitrogen can put it further. Its conduction edge passes over up to as many empty levels that are spread over fewer than ten atoms.", "notes_on_the_results": {"caveats": ["The barriers rest on the dipoles of the film's faces, which the potential and the assumed amount of hydrogen set, and the standard errors leave that out. The potential feels no long-range field, and nothing keeps a film unpolarised. So a stack's barriers are for the film's middle, between faces whose own can differ by up to 1 eV in the stacks that count. An insulator that is grown on a sheet may meet it quite differently, and its screening of the sheet's gap isn't included."]}, "run_times": ["r²SCAN and HSE06 on the channel in our DFT code, 2 runs (3 to 12 atoms): 8 to 30 s each on 16 vCPUs (AMD EPYC, Intel Xeon).", "melt and quench of the film with PET-MAD, 16 runs (128 atoms): 2,041 to 2,748 s each on 4 vCPUs (AMD EPYC).", "relaxation of the sheet on the film with PET-MAD and D3, 16 runs (164 atoms): 357 to 690 s each on 4 vCPUs (AMD EPYC).", "r²SCAN+rVV10 relaxation of the stack in our DFT code, 15 runs (164 atoms): 71 to 168 s each on 16 vCPUs (AMD EPYC, Intel Xeon).", "melt, quench and vibrations of the glass with PET-MAD, on its energy's gradient, 6 runs (116 atoms): 4,289 to 5,906 s each on 4 vCPUs (AMD EPYC).", "r²SCAN relaxation of the glass in our DFT code, 6 runs (116 atoms): 348 to 1,208 s each on 16 vCPUs (AMD EPYC, Intel Xeon).", "levels of the glass in our DFT code, once with HSE06 and twice with dielectric-dependent PBE0, 6 runs (116 atoms): 371 to 544 s each on 16 vCPUs (AMD EPYC).", "r²SCAN+rVV10 relaxation of the stack in our DFT code, with no result as it stopped with an error, 2 runs: 251 to 254 s each on 16 vCPUs (AMD EPYC)."]}